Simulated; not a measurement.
{"material": "amorphous SiO₂/largely crystalline HfO₂ with an oxide layer of 50% La and 50% Zr", "family": "dipole layers between amorphous silica and largely crystalline hafnia", "design": {"dopant": "Zr", "codopant": "La", "share": 50}, "added_cations_1e14_per_cm2": {"La": 3.63, "Zr": 3.63}, "method": "Learned potentials made this structure. NEP89 quenched the two films, and PET-MAD relaxed them, and then, with every mass set to 25 u, melted the middle of the stack at 5000 K, held it at 3200 K for 4.5 ps, cooled it to 1400 K in 9 ps and then to 100 K, and relaxed it. r²SCAN at 500 eV (PAW, Γ point, dipole correction) then relaxed it for up to 12 steps, towards 0.12 eV/Å. Atoms tagged 0 stayed where the potentials put them, and those tagged 2 moved as one body. The undoped stacks' and crystalline oxides' values were calculated beforehand in the DFT code, with the same PAW files. A threshold shift is the vacuum step of a blank, which is the same stack with a layer of HfO₂, less this stack's.", "check_against_measurements": "This method missed its check: for six elements, differences between mean shifts were 0.32 V off, where 0.25 was allowed and predicting no change gives 0.44. That supports a large change's direction, and not its size. The other quantities are unchecked. No measured shift was compared for Zr.", "limits": "There is no silicon channel, gate metal or fixed charge, and the layer was put at the interface by hand. The potentials have no explicit long-range electrostatics. PET-MAD's energies favour large dipoles more than r²SCAN's do, so it probably exaggerates differences between layers. The slab's free faces can set its gap. The melt's height is fixed by an assumed volume for each oxide, which the added thickness mostly repeats.", "note": "This is one small glass. Its step scatters from glass to glass by 0.6 to 1.2 V, depending on the layer, so only the mean of many is a prediction. A state's shares are as the DFT code divides it among the atoms, and another division would give other shares.", "zero_of_the_shifts": "The blank only adds HfO₂ to HfO₂, which should shift nothing, yet its vacuum step lies 0.26 ± 0.05 V from that of the stack with no layer, for an unknown cause. So the zero of these shifts is unsure by about that much, and those from the blank were mostly more negative than the measured ones.", "threshold_shift_of_all_cells_V": {"mean": -0.437, "standard_error": 0.067, "cells": 128, "mean_from_the_stack_with_no_layer": -0.173}, "r2SCAN": {"vacuum_step_hafnia_less_silica_eV": -0.642, "slab_gap_eV": 4.236, "highest_filled_state_shares": {"O": 0.94, "Si": 0.02, "Hf": 0.0, "Zr": 0.01, "La": 0.02}, "lowest_empty_state_shares": {"O": 0.42, "Si": 0.01, "Hf": 0.18, "Zr": 0.25, "La": 0.14}, "threshold_shift_V": -0.413, "largest_force_left_eV_per_angstrom": 0.111, "dopants": {"La": {"effective_coordination_number": 5.77, "oxygen_bond_angstrom": 2.456, "share_of_its_oxygens_on_Si": 0.47, "share_of_its_oxygens_on_Hf": 0.47}, "Zr": {"effective_coordination_number": 5.02, "oxygen_bond_angstrom": 2.055, "share_of_its_oxygens_on_Si": 0.33, "share_of_its_oxygens_on_Hf": 0.57}}, "Si_O_Si_bridges": 41, "oxygens_on_one_Si": 14, "O_O_bonds": 0}, "structure_from_the_learned_potentials": {"cell_angstrom": [10.5, 10.5, 30.0], "elements": "O Si O O O Si Si Si Si O O Si O O Si O O Si O O O Si O O O O O Si Si Si O O O O O Si O Si O Si O O O Si Si O O O Si Si O O Si O Si O O O O O O Si O O Si O O O O O O Si Hf O O Hf O Hf O Hf O O Hf O Hf O O O O O Hf Hf Hf O O Hf O O O Hf O Hf O Hf O O O O Hf Hf Hf Hf O Hf O O O Hf O O O O O Hf O Hf O O O O Hf O O O O Hf O O O O O Hf O O O O Zr O La O O O Zr O La O Zr O O O La La O O O Zr", "tags": "0001011010000111101011011110001101000101110000011001111010000110010101112222112111222211111122212211222211112211122221122121221111122111212222111111111111111111111111", "positions_angstrom": [[9.705, 2.914, 5.562], [5.353, 4.503, 6.973], [2.316, 9.972, 6.087], [4.73, 4.142, 11.001], [0.91, 6.389, 7.902], [0.376, 5.491, 14.639], [1.592, 0.534, 14.312], [0.956, 6.766, 6.303], [0.88, 9.784, 11.737], [6.154, 0.969, 8.168], [7.594, 1.298, 6.0], [10.492, 2.656, 8.712], [0.578, 3.699, 7.617], [7.574, 8.596, 10.422], [4.029, 3.777, 9.537], [1.629, 6.71, 10.572], [2.124, 10.094, 10.638], [9.18, 1.547, 6.338], [4.195, 2.099, 9.547], [6.654, 5.392, 6.593], [6.952, 2.37, 13.415], [7.916, 0.661, 16.314], [1.204, 1.643, 9.09], [0.705, 1.164, 15.498], [9.297, 5.322, 14.803], [0.774, 0.345, 12.934], [0.826, 5.717, 13.037], [7.882, 5.614, 7.599], [3.874, 9.891, 6.623], [2.011, 6.292, 9.088], [7.326, 0.052, 12.179], [6.34, 6.323, 10.463], [5.508, 2.968, 6.456], [0.916, 8.308, 12.363], [10.183, 0.298, 5.989], [0.75, 9.684, 6.552], [4.953, 0.424, 5.92], [7.702, 7.084, 9.901], [9.308, 1.839, 7.937], [1.685, 6.857, 12.239], [9.842, 3.491, 9.974], [3.181, 6.879, 12.843], [0.666, 5.363, 5.48], [6.073, 1.426, 6.602], [3.725, 6.947, 6.786], [9.153, 5.271, 6.754], [5.13, 4.514, 8.594], [2.618, 4.607, 9.363], [8.589, 4.503, 10.177], [10.303, 4.247, 6.295], [4.221, 5.457, 6.328], [8.933, 6.102, 10.434], [1.004, 0.068, 9.516], [7.933, 0.134, 14.742], [6.109, 4.99, 11.369], [3.804, 10.355, 8.187], [7.479, 4.085, 11.288], [2.442, 7.147, 5.85], [4.506, 8.368, 6.548], [0.769, 9.697, 8.185], [0.193, 8.203, 6.086], [6.518, 9.443, 11.347], [5.731, 8.462, 12.34], [7.91, 7.113, 8.249], [4.909, 0.551, 9.137], [6.472, 10.427, 16.907], [7.689, 4.542, 8.82], [5.419, 10.236, 10.405], [3.37, 6.848, 8.382], [10.277, 10.209, 10.573], [1.008, 4.125, 15.335], [6.971, 0.76, 13.612], [0.889, 6.689, 24.082], [0.881, 2.687, 22.513], [0.889, 5.212, 22.698], [4.387, 1.435, 24.094], [2.557, 1.347, 20.549], [2.427, 10.338, 19.088], [2.639, 5.538, 24.514], [0.854, 2.469, 20.321], [7.882, 8.965, 18.836], [9.566, 9.096, 20.844], [6.136, 4.098, 22.988], [6.139, 0.287, 24.52], [0.885, 1.432, 24.093], [7.885, 10.465, 22.699], [5.397, 0.477, 13.995], [2.588, 3.864, 20.677], [5.103, 8.512, 18.642], [0.717, 6.328, 18.841], [4.274, 4.143, 16.835], [4.375, 2.317, 20.357], [7.888, 6.688, 24.084], [4.384, 7.936, 22.506], [0.887, 10.467, 22.692], [9.564, 5.129, 19.27], [2.636, 2.729, 24.468], [7.882, 2.688, 22.508], [7.865, 2.269, 16.276], [9.551, 10.358, 18.988], [6.14, 7.978, 24.461], [7.886, 1.436, 24.092], [4.388, 10.463, 22.705], [2.637, 4.096, 22.992], [9.728, 3.863, 20.859], [0.873, 1.17, 18.571], [6.056, 1.26, 20.652], [6.693, 6.839, 14.828], [6.137, 9.35, 22.989], [9.636, 9.353, 22.978], [6.168, 10.278, 19.152], [2.442, 5.273, 19.159], [9.689, 1.323, 20.524], [4.388, 6.683, 24.089], [2.631, 7.981, 24.459], [9.63, 2.732, 24.47], [7.883, 7.938, 22.499], [0.775, 7.743, 20.396], [2.534, 6.686, 20.593], [9.638, 5.543, 24.512], [4.386, 5.212, 22.698], [7.798, 1.008, 18.954], [9.638, 7.983, 24.449], [4.478, 7.618, 20.367], [4.384, 2.684, 22.509], [2.636, 9.349, 22.984], [4.372, 5.963, 19.16], [0.686, 3.778, 18.627], [9.574, 6.539, 20.718], [6.152, 9.083, 20.88], [7.89, 7.718, 20.414], [9.638, 0.288, 24.509], [6.137, 5.536, 24.512], [2.751, 9.13, 20.694], [4.332, 0.712, 18.795], [7.859, 2.376, 20.415], [2.632, 0.286, 24.512], [6.239, 6.524, 20.671], [7.887, 5.215, 22.696], [0.889, 7.937, 22.495], [6.134, 2.729, 24.463], [9.635, 4.1, 22.993], [6.112, 3.764, 20.86], [6.027, 5.171, 17.072], [4.697, 3.455, 18.698], [5.786, 5.245, 12.927], [1.056, 2.687, 16.698], [0.975, 6.814, 15.402], [4.569, 2.577, 13.073], [4.328, 7.762, 15.446], [7.934, 6.328, 18.719], [2.849, 5.443, 17.131], [6.235, 5.022, 19.215], [2.874, 1.498, 14.109], [6.604, 7.663, 16.857], [2.241, 9.598, 14.768], [2.441, 8.002, 15.956], [9.188, 10.459, 17.021], [2.84, 9.439, 17.313], [4.906, 3.415, 15.118], [7.375, 4.197, 15.009], [4.246, 0.51, 16.051], [7.974, 3.791, 18.976], [2.961, 2.457, 16.895], [0.73, 9.099, 18.923], [5.129, 7.124, 13.625]]}, "structure_after_r2SCAN": {"cell_angstrom": [10.5, 10.5, 30.0], "elements": "O Si O O O Si Si Si Si O O Si O O Si O O Si O O O Si O O O O O Si Si Si O O O O O Si O Si O Si O O O Si Si O O O Si Si O O Si O Si O O O O O O Si O O Si O O O O O O Si Hf O O Hf O Hf O Hf O O Hf O Hf O O O O O Hf Hf Hf O O Hf O O O Hf O Hf O Hf O O O O Hf Hf Hf Hf O Hf O O O Hf O O O O O Hf O Hf O O O O Hf O O O O Hf O O O O O Hf O O O O Zr O La O O O Zr O La O Zr O O O La La O O O Zr", "tags": "0001011010000111101011011110001101000101110000011001111010000110010101112222112111222211111122212211222211112211122221122121221111122111212222111111111111111111111111", "positions_angstrom": [[9.705, 2.914, 5.562], [5.353, 4.503, 6.973], [2.316, 9.972, 6.087], [4.756, 4.185, 10.989], [0.91, 6.389, 7.902], [0.266, 5.724, 14.596], [1.43, 0.666, 14.344], [0.956, 6.766, 6.303], [0.818, 9.855, 11.753], [6.154, 0.969, 8.168], [7.594, 1.298, 6.0], [10.492, 2.656, 8.712], [0.578, 3.699, 7.617], [7.606, 8.654, 10.445], [4.04, 3.783, 9.544], [1.62, 6.748, 10.556], [2.086, 10.135, 10.666], [9.18, 1.547, 6.338], [4.196, 2.107, 9.545], [6.654, 5.392, 6.593], [6.733, 2.584, 13.351], [7.762, 1.024, 16.273], [1.204, 1.643, 9.09], [0.542, 1.445, 15.44], [9.184, 5.559, 14.641], [0.662, 0.423, 12.937], [0.824, 5.793, 13.016], [7.882, 5.614, 7.599], [3.874, 9.891, 6.623], [2.011, 6.292, 9.088], [7.266, 0.216, 12.166], [6.336, 6.388, 10.403], [5.508, 2.968, 6.456], [0.855, 8.371, 12.346], [10.183, 0.298, 5.989], [0.75, 9.684, 6.552], [4.953, 0.424, 5.92], [7.716, 7.142, 9.898], [9.308, 1.839, 7.937], [1.65, 6.945, 12.216], [9.836, 3.508, 9.965], [3.15, 6.998, 12.8], [0.666, 5.363, 5.48], [6.073, 1.426, 6.602], [3.725, 6.947, 6.786], [9.153, 5.271, 6.754], [5.13, 4.514, 8.594], [2.622, 4.614, 9.388], [8.593, 4.541, 10.177], [10.303, 4.247, 6.295], [4.221, 5.457, 6.328], [8.943, 6.143, 10.414], [0.983, 0.074, 9.518], [7.813, 0.447, 14.721], [6.107, 5.087, 11.355], [3.804, 10.355, 8.187], [7.479, 4.182, 11.302], [2.442, 7.147, 5.85], [4.506, 8.368, 6.548], [0.769, 9.697, 8.185], [0.193, 8.203, 6.086], [6.548, 9.53, 11.351], [5.774, 8.559, 12.356], [7.91, 7.113, 8.249], [4.909, 0.551, 9.137], [6.337, 10.781, 16.873], [7.689, 4.542, 8.82], [5.417, 10.224, 10.381], [3.37, 6.848, 8.382], [10.237, 10.252, 10.556], [0.871, 4.426, 15.42], [6.823, 0.976, 13.56], [0.736, 7.131, 24.05], [0.728, 3.129, 22.482], [0.736, 5.654, 22.666], [4.234, 1.877, 24.062], [2.397, 1.762, 20.519], [2.275, 10.726, 19.066], [2.486, 5.981, 24.482], [0.706, 2.9, 20.301], [7.754, 9.389, 18.813], [9.402, 9.519, 20.823], [5.984, 4.54, 22.956], [5.986, 0.729, 24.488], [0.732, 1.874, 24.062], [7.732, 10.908, 22.668], [5.268, 0.649, 13.963], [2.425, 4.302, 20.688], [5.032, 8.9, 18.602], [0.602, 6.746, 18.806], [4.063, 4.535, 16.751], [4.201, 2.734, 20.334], [7.734, 7.13, 24.053], [4.231, 8.378, 22.474], [0.734, 10.909, 22.66], [9.431, 5.544, 19.23], [2.483, 3.171, 24.436], [7.729, 3.131, 22.476], [7.67, 2.625, 16.223], [9.391, 10.783, 18.979], [5.987, 8.42, 24.43], [7.733, 1.879, 24.06], [4.235, 10.905, 22.673], [2.484, 4.539, 22.96], [9.594, 4.306, 20.824], [0.732, 1.581, 18.529], [5.885, 1.685, 20.609], [6.565, 7.02, 14.873], [5.984, 9.792, 22.958], [9.483, 9.795, 22.946], [6.021, 10.701, 19.112], [2.337, 5.692, 19.158], [9.539, 1.762, 20.491], [4.235, 7.125, 24.057], [2.478, 8.423, 24.427], [9.476, 3.175, 24.438], [7.73, 8.38, 22.467], [0.623, 8.15, 20.372], [2.384, 7.095, 20.58], [9.485, 5.986, 24.48], [4.233, 5.654, 22.667], [7.641, 1.437, 18.932], [9.484, 8.426, 24.417], [4.346, 8.055, 20.345], [4.231, 3.127, 22.477], [2.483, 9.791, 22.952], [4.229, 6.432, 19.142], [0.586, 4.19, 18.606], [9.424, 6.958, 20.667], [6.0, 9.515, 20.846], [7.736, 8.138, 20.386], [9.485, 0.731, 24.478], [5.984, 5.979, 24.481], [2.621, 9.552, 20.669], [4.171, 1.094, 18.736], [7.691, 2.8, 20.39], [2.48, 0.729, 24.481], [6.097, 6.937, 20.652], [7.734, 5.658, 22.665], [0.736, 8.38, 22.464], [5.981, 3.172, 24.431], [9.482, 4.542, 22.961], [5.936, 4.177, 20.812], [5.832, 5.492, 17.079], [4.36, 3.937, 18.7], [5.763, 5.46, 12.874], [0.907, 2.917, 16.702], [0.833, 7.092, 15.29], [4.374, 2.792, 13.101], [4.228, 8.139, 15.401], [7.77, 6.741, 18.676], [2.78, 6.03, 17.047], [6.058, 5.436, 19.183], [2.739, 1.6, 14.104], [6.51, 8.028, 16.849], [2.039, 9.774, 14.922], [2.348, 8.079, 16.095], [9.049, 10.891, 17.013], [2.697, 9.602, 17.41], [4.691, 3.964, 14.989], [7.22, 4.507, 14.917], [4.046, 0.584, 16.011], [7.823, 4.215, 18.966], [2.835, 2.782, 16.794], [0.565, 9.531, 18.938], [5.038, 7.31, 13.638]]}, "run_times": ["melt and quench of 2 cells with the learned potential PET-MAD, 64 runs (166 atoms): 2,901 to 5,282 s each on 4 vCPUs (AMD EPYC, Intel Xeon).", "r²SCAN relaxation, 128 runs (166 atoms): 140 to 1,942 s each on 16 vCPUs (AMD EPYC, Intel Xeon).", "HSE06 single point, 4 runs (166 atoms): 425 to 568 s each on 16 vCPUs (AMD EPYC)."]}